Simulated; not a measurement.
{"formula": "NbV2Ga3", "space_group": "Cmmm", "property": "orbital make-up of the electronic states", "method": {"name": "r²SCAN, with Löwdin's projections of the states", "program": "our DFT code", "known_error": "In our tests on 61 crystals, our DFT code and VASP agreed within 0.05 eV on a centre and 1 point on a share nine times in ten, but another choice of orbitals often changes a share by 10 to 60% of itself, and typically moves a centre by 0.1 eV, or by 0.3 for an early metal's d and 0.7 for a metal's p."}, "notes": ["Our DFT code projects the states on free atoms' orbitals, made orthogonal by Löwdin's method, and our own script averages over energy, so counts and shares are approximate.", "A shell's centre is the mean energy of the middle 80% of its filled states, over all its element's atoms, and its marks are the means around their 10% and 90% points. Its count includes its share of the bonds, so a formally empty shell has one too.", "Energies are from the Fermi level, and states are counted down to −17 eV. A shell may have gaps between its marks, so its centre is a mean and needn't be a level. Weight in a distant band can pull a mark far out, and the centre too.", "Densities of states are of both spins, and are converged to about 5%, except beside narrow peaks and in dips. Those at the Fermi level are averaged over about 0.1 eV, so beside a steep edge they take in its tail.", "The rest of the states lies in shells that aren't named, such as most elements' outer s, or in no orbital, as between the atoms. Most metals' empty p shells aren't projected on, so their neighbours' counts and shares take in part of that weight."], "caution": "The crystal's structure or ground state is in some doubt; see the notes after the results.", "values": {"filled_shells": {"Nb 4d": {"electrons_per_atom": 4.5, "centre_eV": -2.74, "lower_mark_eV": -6.1, "upper_mark_eV": -0.9}, "V 3d": {"electrons_per_atom": 3.9, "centre_eV": -2.0, "lower_mark_eV": -4.4, "upper_mark_eV": -0.5}, "Ga 4s": {"electrons_per_atom": 1.0, "centre_eV": -7.65, "lower_mark_eV": -10.4, "upper_mark_eV": -4.0}, "Ga 4p": {"electrons_per_atom": 2.3, "centre_eV": -4.01, "lower_mark_eV": -8.4, "upper_mark_eV": -1.5}}, "states_at_the_fermi_level_per_eV_per_atom": 0.47, "mean_states_per_eV_per_atom_in_ranges_from_the_fermi_level": {"−1.5 to 0 eV": 0.47, "−0.3 to 0 eV": 0.42, "0 to 0.3 eV": 0.68, "0 to 1.5 eV": 0.95}, "shares_at_the_fermi_level_percent": {"V 3d": 56, "Nb 4d": 23, "Ga 4p": 12, "Ga 4s": 2, "the rest": 6}, "states_at_the_fermi_level_per_eV_per_atom_of_its_element": {"Nb 4d": 0.66, "V 3d": 0.8, "Ga 4s": 0.023, "Ga 4p": 0.12}}, "structure": {"cell": {"a": 3.901, "b": 11.525, "c": 3.983}, "sites": [["Nb", "2a", 0, 0, 0], ["V", "4i", 0, 0.3243, 0], ["Ga", "2c", 0.5, 0, 0.5], ["Ga", "4j", 0, 0.1691, 0.5]], "relaxed_in": "r²SCAN", "starting_structure": "a calculated one from the Alexandria database"}, "ground_state": {"method": "r²SCAN", "program": "our DFT code", "energy_above_hull_meV_per_atom": 56, "magnetic_order": "antiferromagnetic"}, "notes_on_the_results": {"notes": ["Within 1.5 eV of the Fermi level the density of states, per eV and atom and averaged over about 0.1 eV, is highest (1.27) at +0.80 eV. Within 1.5 eV of the Fermi level it is lowest (0.34) at −0.90 eV.", "The remaining notes are on the crystal's structure and ground state.", "Only some starts reach its moments, and DFT often gives such a metal moments that the real one lacks, so this one's may not be real."]}, "run_times": {"this_property": ["Our DFT code, r²SCAN single point with density of states (12 atoms, 10×10×10 k-mesh, 18×18×18 k-mesh for the density of states, spin-polarised): 85 s on 16 vCPUs (AMD EPYC)."]}}